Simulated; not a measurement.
{"material": "Al on O-terminated diamond(110)", "family": "contacts to diamond", "design": {"semiconductor": "diamond", "face": "(110)", "contact": "Al", "termination": "O"}, "name": "Al on O-terminated diamond(110)", "semiconductor": "diamond", "semiconductor_face": "(110)", "contact": "Al", "contact_structure": "fcc", "contact_space_group": "Fm-3m", "spin": "none, so any magnetic order is left out", "terminating_element": "O", "segregated_element": null, "method": "Periodic cells of alternating semiconductor and contact, each with two interfaces and its own orientation of the contact, which takes the strain. The learned potential PET-MAD chose each cell's endings and arrangement. Our DFT code then relaxed all but the semiconductor's middle in r²SCAN (PAW, 480 eV). A barrier joins r²SCAN's Fermi level to the bulk's HSE06 band edges through the electrostatic potential in that middle, with spin–orbit coupling in the valence edge. It and the interface energy are means of the cell's two interfaces. The interface energy is against the bulk semiconductor and the strained contact, whose strain energy is the learned potential's, at the chemical potentials given, which are in the middle of any range that is left free, and against the pure element for any added atoms. That with no reservoir has each cell at the potentials that favour it least, of those that the two crystals allow. A relaxation has settled once its forces are under 0.12 eV/Å and the next step promises under 0.03 eV, or once they are under 0.35 eV/Å and two steps have gained under 0.03 eV.", "check_against_measurements": {"summary": "This method failed its comparison with measurements on such contacts. Against published hole barriers of 38 contacts on bare or terminated diamond, it was 0.62 eV off (root mean square), and 0.31 eV too high on average. The difference between two contacts or terminations was 0.66 eV off, which ties with the 0.67 eV of predicting none. Compounds and interface energies are unchecked. That comparison came before terminated faces were made to keep their order, and a rerun of most of those cases was no better. The calculated gap is 5.30 eV, against a measured 5.47 (as quoted by Baumann and Nemanich, Journal of Applied Physics 83, 2072, 1998). So these values are this method's, and aren't known to be a real contact's.", "properties": {}}, "notes": ["with one cell, the barrier is that of the arrangement found, and another search could give a different one", "the interface energy includes the added atoms' binding, against their own gas or crystal, so it can be negative", "every interface is clean and at 0 K; the search lets the outer 3 to 4 Å of each crystal mix, which for a reactive metal can take up most or all of the contact, as that may be only 11 Å thick", "the search is short and can miss the lowest arrangement, and the barriers have no image lowering or band bending", "the k-mesh is shifted to leave out the zone's centre, so states at a band's very edge aren't sampled; a negative barrier means that the Fermi level lies in the band, and its size is rough", "VASP supplied the band edges' small steps from the k-mesh to the true extrema, and the spin–orbit shift", "each face has one terminating atom for each of its outer atoms, and the search favoured arrangements that keep that layer on it under the contact"], "caution": "Some of these results are doubtful; see the notes after them.", "electron_barrier_eV": 4.33, "hole_barrier_eV": 0.97, "hse06_band_gap_eV": 5.3, "interface_energy_J_per_m2": -13.22, "interface_energy_with_no_reservoir_J_per_m2": -13.22, "values_are": "means over the cells", "cells_without_a_result": 0, "barrier_standard_error_eV": 0.52, "barrier_standard_error_is": "from the 0.52 eV by which such a contact's cells usually scatter", "chemical_potentials_against_the_elements_eV": {"C": 0.0, "Al": 0.0}, "cells": [{"contact_face": "(111)", "contact_strains_percent": [3.0, 0.9], "area_angstrom2": 35.9, "formula": "C112Al30O16", "electron_barrier_eV": 4.33, "hole_barrier_eV": 0.97, "interface_energy_J_per_m2": -13.22, "rough_electron_barriers_at_the_semiconductors_upper_and_lower_faces_from_the_field_in_its_middle_eV": [4.5, 4.15], "k_mesh": [6, 4, 1], "largest_force_eV_per_angstrom": 0.197, "relaxation_settled": true, "thickest_mixed_layer_angstrom": 0.0, "contact_atoms": 30, "contact_atoms_over_3.6_angstrom_from_the_semiconductors": 22, "structure_from_the_learned_potential": {"lattice_angstrom": [[-5.035, 0.0, 0.0], [-2.518, -7.121, 0.0], [-0.454, 1.477, 36.256]], "species": ["Al", "Al", "Al", "Al", "O", "Al", "O", "Al", "O", "O", "Al", "O", "O", "Al", "Al", "Al", "O", "O", "C", "C", "C", "C", "C", "C", "C", "C", "C", "C", "C", "C", "C", "C", "C", "C", "C", "C", "C", "C", "C", "C", "C", "C", "C", "C", "C", "C", "C", "C", "C", "C", "C", "C", "C", "C", "C", "C", "C", "C", "C", "C", "C", "C", "C", "C", "C", "C", "C", "C", "C", "C", "C", "C", "C", "C", "C", "C", "C", "C", "C", "C", "C", "C", "C", "C", "C", "C", "C", "C", "C", "C", "C", "C", "C", "C", "C", "C", "C", "C", "C", "C", "C", "C", "C", "C", "C", "C", "C", "C", "C", "C", "C", "C", "C", "C", "C", "C", "C", "C", "C", "C", "C", "C", "C", "C", "C", "C", "C", "C", "C", "C", "Al", "Al", "O", "Al", "Al", "O", "O", "O", "O", "O", "Al", "Al", "Al", "O", "O", "Al", "Al", "Al", "Al", "Al", "Al", "Al", "Al", "Al", "Al", "Al", "Al", "Al"], "cartesian_positions_angstrom": [[-2.011, -3.132, -13.359], [-1.817, -0.47, -13.327], [-4.396, -1.872, -13.251], [-5.676, -5.424, -12.685], [-7.121, -6.074, -11.785], [-3.014, -4.585, -11.386], [-4.774, -4.622, -11.199], [-4.217, -0.604, -10.791], [-2.34, -4.145, -9.81], [-0.554, -0.553, -9.697], [-5.708, -4.685, -9.674], [-3.156, -1.722, -9.668], [-5.868, -6.457, -9.576], [-2.093, -0.45, -8.882], [-3.258, -3.1, -8.463], [-7.188, -6.724, -8.304], [-5.005, -3.795, -8.306], [-3.76, -6.001, -8.144], [-6.375, -5.332, -6.973], [-5.093, -4.504, -6.958], [-4.975, -0.995, -6.932], [-2.487, -0.966, -6.938], [-2.558, -4.392, -6.92], [-3.797, -5.298, -6.914], [-3.717, -1.849, -6.891], [-1.22, -1.666, -6.746], [-5.043, -3.564, -5.694], [-5.044, -7.102, -5.684], [-1.252, -2.702, -5.677], [-6.306, -6.216, -5.682], [-3.786, -6.236, -5.677], [-7.544, -7.111, -5.648], [-3.766, -2.691, -5.646], [-2.522, -3.569, -5.649], [-5.037, -4.459, -4.419], [-2.519, -0.891, -4.41], [-3.773, -5.345, -4.408], [-6.297, -5.342, -4.401], [-3.78, -1.782, -4.398], [-2.515, -4.451, -4.395], [-5.034, -0.886, -4.394], [-1.254, -1.774, -4.396], [-5.036, -3.561, -3.147], [-6.294, -6.231, -3.147], [-2.518, -3.561, -3.147], [-3.777, -6.231, -3.147], [-2.518, 0.0, -3.147], [-3.777, -2.67, -3.147], [0.0, 0.0, -3.147], [-1.259, -2.67, -3.147], [-3.777, -1.78, -1.888], [-5.036, -4.451, -1.888], [-1.259, -1.78, -1.888], [-2.518, -4.451, -1.888], [-3.777, -5.341, -1.888], [-2.518, -0.89, -1.888], [-6.294, -5.341, -1.888], [-5.036, -0.89, -1.888], [-2.518, 0.0, -0.629], [-3.777, -2.67, -0.629], [0.0, 0.0, -0.629], [-1.259, -2.67, -0.629], [-2.518, -3.561, -0.629], [-3.777, -6.231, -0.629], [-5.036, -3.561, -0.629], [-6.294, -6.231, -0.629], [-3.777, -5.341, 0.629], [-2.518, -0.89, 0.629], [-6.294, -5.341, 0.629], [-5.036, -0.89, 0.629], [-1.259, -1.78, 0.629], [-2.518, -4.451, 0.629], [-3.777, -1.78, 0.629], [-5.036, -4.451, 0.629], [-2.518, -3.561, 1.888], [-3.777, -6.231, 1.888], [-5.036, -3.561, 1.888], [-6.294, -6.231, 1.888], [0.0, 0.0, 1.888], [-1.259, -2.67, 1.888], [-2.518, 0.0, 1.888], [-3.777, -2.67, 1.888], [-1.259, -1.78, 3.147], [-2.518, -4.451, 3.147], [-3.777, -1.78, 3.147], [-5.036, -4.451, 3.147], [-6.294, -5.341, 3.147], [-5.036, -0.89, 3.147], [-3.777, -5.341, 3.147], [-2.518, -0.89, 3.147], [-3.779, -6.232, 4.401], [-1.261, -2.676, 4.396], [-3.775, -2.672, 4.403], [-5.036, 0.004, 4.399], [-2.518, -3.564, 4.405], [-6.295, -6.229, 4.408], [-5.038, -7.12, 4.4], [-5.034, -3.559, 4.408], [-3.782, -5.343, 5.659], [-5.035, -0.889, 5.651], [-3.777, -1.782, 5.654], [-2.523, -4.455, 5.664], [-1.259, -1.784, 5.653], [-2.519, -0.888, 5.655], [-6.294, -5.334, 5.67], [-5.034, -4.45, 5.673], [-3.774, -2.678, 6.911], [-2.515, -3.566, 6.919], [-5.041, -7.11, 6.912], [-7.556, -7.121, 6.913], [-3.778, -6.228, 6.917], [-1.262, -2.675, 6.916], [-6.302, -6.223, 6.933], [-5.039, -3.559, 6.939], [-3.78, -1.782, 8.15], [-5.038, -0.907, 8.149], [-2.521, -0.883, 8.156], [-1.266, -1.785, 8.16], [-3.777, -5.347, 8.181], [-2.525, -4.439, 8.196], [-6.295, -5.317, 8.219], [-5.032, -4.445, 8.239], [-3.781, -2.617, 9.438], [-5.032, -0.056, 9.415], [-2.548, -3.496, 9.459], [-3.761, -6.247, 9.451], [-1.286, -2.636, 9.466], [-6.291, -6.302, 9.439], [-2.502, -0.021, 9.447], [-5.039, -3.494, 9.521], [-3.061, -4.907, 10.688], [-1.21, -1.109, 10.758], [-6.419, -5.648, 10.819], [-3.714, -1.167, 10.799], [-5.472, -4.197, 11.451], [-4.982, -1.698, 11.94], [-2.444, -1.155, 12.037], [-3.964, -4.768, 12.22], [-1.608, -3.811, 12.782], [-7.172, -6.565, 13.671], [-2.754, -5.0, 13.537], [-1.986, -2.137, 13.444], [-4.829, -1.142, 13.723], [-3.503, -2.161, 14.377], [-3.105, -4.588, 15.227], [-3.455, -2.98, 16.029], [-3.095, -6.063, 16.331], [-3.014, -0.071, 16.464], [-4.72, -5.868, 18.604], [-2.233, -4.516, 18.57], [-4.842, -3.121, 18.294], [-2.226, -1.767, 18.37], [-4.718, -0.319, 18.541], [-1.438, -0.342, 20.692], [-6.541, -5.985, 20.821], [-3.989, -4.515, 20.843], [-1.435, -3.149, 20.905], [-3.998, -1.804, 20.693]]}, "structure_relaxed_in_r2scan": {"lattice_angstrom": [[-5.035, 0.0, 0.0], [-2.518, -7.121, 0.0], [-0.383, 1.099, 36.141]], "species": ["Al", "Al", "Al", "Al", "O", "Al", "O", "Al", "O", "O", "Al", "O", "O", "Al", "Al", "Al", "O", "O", "C", "C", "C", "C", "C", "C", "C", "C", "C", "C", "C", "C", "C", "C", "C", "C", "C", "C", "C", "C", "C", "C", "C", "C", "C", "C", "C", "C", "C", "C", "C", "C", "C", "C", "C", "C", "C", "C", "C", "C", "C", "C", "C", "C", "C", "C", "C", "C", "C", "C", "C", "C", "C", "C", "C", "C", "C", "C", "C", "C", "C", "C", "C", "C", "C", "C", "C", "C", "C", "C", "C", "C", "C", "C", "C", "C", "C", "C", "C", "C", "C", "C", "C", "C", "C", "C", "C", "C", "C", "C", "C", "C", "C", "C", "C", "C", "C", "C", "C", "C", "C", "C", "C", "C", "C", "C", "C", "C", "C", "C", "C", "C", "Al", "Al", "O", "Al", "Al", "O", "O", "O", "O", "O", "Al", "Al", "Al", "O", "O", "Al", "Al", "Al", "Al", "Al", "Al", "Al", "Al", "Al", "Al", "Al", "Al", "Al"], "cartesian_positions_angstrom": [[-2.037, -3.151, -13.36], [-1.826, -0.461, -13.171], [-4.373, -1.73, -13.262], [-5.686, -5.405, -12.656], [-7.103, -6.06, -11.745], [-3.024, -4.572, -11.395], [-4.79, -4.607, -11.186], [-4.189, -0.58, -10.787], [-2.351, -4.146, -9.81], [-0.54, -0.54, -9.715], [-5.716, -4.672, -9.649], [-3.149, -1.71, -9.675], [-5.851, -6.444, -9.586], [-2.072, -0.428, -8.88], [-3.245, -3.086, -8.471], [-7.154, -6.726, -8.306], [-4.987, -3.777, -8.293], [-3.736, -6.0, -8.138], [-6.369, -5.318, -6.969], [-5.084, -4.494, -6.956], [-4.969, -0.989, -6.916], [-2.487, -0.97, -6.933], [-2.552, -4.384, -6.907], [-3.797, -5.294, -6.911], [-3.725, -1.821, -6.848], [-1.216, -1.654, -6.722], [-5.035, -3.569, -5.691], [-5.037, -7.093, -5.678], [-1.25, -2.705, -5.678], [-6.304, -6.218, -5.689], [-3.781, -6.236, -5.675], [-7.548, -7.106, -5.648], [-3.766, -2.692, -5.64], [-2.524, -3.562, -5.641], [-5.037, -4.46, -4.417], [-2.523, -0.89, -4.414], [-3.773, -5.338, -4.407], [-6.295, -5.341, -4.402], [-3.783, -1.782, -4.397], [-2.512, -4.455, -4.397], [-5.034, -0.887, -4.401], [-1.255, -1.765, -4.396], [-5.036, -3.561, -3.147], [-6.294, -6.231, -3.147], [-2.518, -3.561, -3.147], [-3.777, -6.231, -3.147], [-2.518, 0.0, -3.147], [-3.777, -2.67, -3.147], [0.0, 0.0, -3.147], [-1.259, -2.67, -3.147], [-3.777, -1.78, -1.888], [-5.036, -4.451, -1.888], [-1.259, -1.78, -1.888], [-2.518, -4.451, -1.888], [-3.777, -5.341, -1.888], [-2.518, -0.89, -1.888], [-6.294, -5.341, -1.888], [-5.036, -0.89, -1.888], [-2.518, 0.0, -0.629], [-3.777, -2.67, -0.629], [0.0, 0.0, -0.629], [-1.259, -2.67, -0.629], [-2.518, -3.561, -0.629], [-3.777, -6.231, -0.629], [-5.036, -3.561, -0.629], [-6.294, -6.231, -0.629], [-3.777, -5.341, 0.629], [-2.518, -0.89, 0.629], [-6.294, -5.341, 0.629], [-5.036, -0.89, 0.629], [-1.259, -1.78, 0.629], [-2.518, -4.451, 0.629], [-3.777, -1.78, 0.629], [-5.036, -4.451, 0.629], [-2.518, -3.561, 1.888], [-3.777, -6.231, 1.888], [-5.036, -3.561, 1.888], [-6.294, -6.231, 1.888], [0.0, 0.0, 1.888], [-1.259, -2.67, 1.888], [-2.518, 0.0, 1.888], [-3.777, -2.67, 1.888], [-1.259, -1.78, 3.147], [-2.518, -4.451, 3.147], [-3.777, -1.78, 3.147], [-5.036, -4.451, 3.147], [-6.294, -5.341, 3.147], [-5.036, -0.89, 3.147], [-3.777, -5.341, 3.147], [-2.518, -0.89, 3.147], [-3.78, -6.23, 4.404], [-1.261, -2.671, 4.407], [-3.776, -2.671, 4.404], [-5.039, -0.0, 4.403], [-2.517, -3.563, 4.406], [-6.3, -6.23, 4.411], [-5.039, -7.121, 4.405], [-5.036, -3.56, 4.412], [-3.781, -5.339, 5.662], [-5.043, -0.888, 5.657], [-3.784, -1.782, 5.661], [-2.524, -4.451, 5.667], [-1.264, -1.78, 5.663], [-2.524, -0.891, 5.661], [-6.3, -5.336, 5.676], [-5.041, -4.454, 5.677], [-3.785, -2.679, 6.922], [-2.524, -3.563, 6.926], [-5.044, -7.117, 6.917], [-7.563, -7.116, 6.912], [-3.789, -6.228, 6.916], [-1.269, -2.678, 6.922], [-6.302, -6.231, 6.938], [-5.045, -3.562, 6.943], [-3.79, -1.781, 8.155], [-5.044, -0.91, 8.139], [-2.535, -0.894, 8.158], [-1.272, -1.784, 8.164], [-3.788, -5.338, 8.183], [-2.531, -4.437, 8.201], [-6.308, -5.323, 8.23], [-5.044, -4.45, 8.237], [-3.788, -2.626, 9.441], [-5.051, -0.06, 9.396], [-2.543, -3.483, 9.47], [-3.78, -6.266, 9.431], [-1.276, -2.648, 9.473], [-6.318, -6.315, 9.435], [-2.523, -0.019, 9.436], [-5.032, -3.504, 9.522], [-3.132, -4.899, 10.665], [-1.214, -1.1, 10.747], [-6.479, -5.696, 10.837], [-3.717, -1.14, 10.777], [-5.543, -4.245, 11.39], [-4.978, -1.376, 12.012], [-2.453, -1.139, 12.035], [-4.026, -4.795, 12.248], [-1.645, -3.787, 12.738], [-7.353, -6.474, 14.098], [-2.812, -4.881, 13.541], [-2.009, -2.095, 13.447], [-4.892, -1.1, 13.788], [-3.533, -2.085, 14.387], [-2.956, -4.394, 15.252], [-3.305, -2.815, 16.057], [-2.69, -6.069, 15.95], [-2.611, -0.014, 16.434], [-4.589, -5.797, 18.611], [-2.155, -4.495, 18.585], [-4.7, -3.091, 18.281], [-2.112, -1.73, 18.306], [-4.572, -0.181, 18.313], [-1.277, -0.4, 20.63], [-6.347, -6.063, 20.815], [-3.73, -4.59, 21.068], [-1.143, -3.282, 20.84], [-3.793, -1.796, 20.503]]}}], "notes_on_the_results": {"notes": ["in cell 1 some or most of the terminating atoms have left the carbon, so the face is no longer as it's named"]}, "run_times": ["structure search with the learned potential PET-MAD, 3 runs (158 to 222 atoms): 1,072 to 1,446 s each on 16 vCPUs (AMD EPYC).", "r²SCAN relaxation in our DFT code (158 atoms): 341 s on 16 vCPUs (AMD EPYC).", "r²SCAN single point in our DFT code (158 atoms): 231 s on 16 vCPUs (AMD EPYC)."]}